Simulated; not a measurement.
{"material": "amorphous SiO₂/largely crystalline HfO₂ with an oxide layer of 50% In and 50% Na", "family": "dipole layers between amorphous silica and largely crystalline hafnia", "design": {"dopant": "Na", "codopant": "In", "share": 50}, "added_cations_1e14_per_cm2": {"In": 3.63, "Na": 3.63}, "method": "Learned potentials made this structure. NEP89 quenched the two films, and PET-MAD relaxed them, and then, with every mass set to 25 u, melted the middle of the stack at 5000 K, held it at 3200 K for 4.5 ps, cooled it to 1400 K in 9 ps and then to 100 K, and relaxed it. r²SCAN at 500 eV (PAW, Γ point, dipole correction) then relaxed it for up to 12 steps, towards 0.12 eV/Å. Atoms tagged 0 stayed where the potentials put them, and those tagged 2 moved as one body. The undoped stacks' and crystalline oxides' values were calculated beforehand in the DFT code, with the same PAW files. A threshold shift is the vacuum step of a blank, which is the same stack with a layer of HfO₂, less this stack's.", "check_against_measurements": "This method missed its check: for six elements, differences between mean shifts were 0.32 V off, where 0.25 was allowed and predicting no change gives 0.44. That supports a large change's direction, and not its size. The other quantities are unchecked. No measured shift was compared for In. No measured shift was compared for Na.", "limits": "There is no silicon channel, gate metal or fixed charge, and the layer was put at the interface by hand. The potentials have no explicit long-range electrostatics. PET-MAD's energies favour large dipoles more than r²SCAN's do, so it probably exaggerates differences between layers. The slab's free faces can set its gap. The melt's height is fixed by an assumed volume for each oxide, which the added thickness mostly repeats.", "note": "This is one small glass. Its step scatters from glass to glass by 0.6 to 1.2 V, depending on the layer, so only the mean of many is a prediction. A state's shares are as the DFT code divides it among the atoms, and another division would give other shares.", "zero_of_the_shifts": "The blank only adds HfO₂ to HfO₂, which should shift nothing, yet its vacuum step lies 0.26 ± 0.05 V from that of the stack with no layer, for an unknown cause. So the zero of these shifts is unsure by about that much, and those from the blank were mostly more negative than the measured ones.", "threshold_shift_of_all_cells_V": {"mean": -0.918, "standard_error": 0.085, "cells": 128, "mean_from_the_stack_with_no_layer": -0.653}, "r2SCAN": {"vacuum_step_hafnia_less_silica_eV": -1.703, "slab_gap_eV": 3.198, "highest_filled_state_shares": {"O": 0.94, "Si": 0.04, "Hf": 0.0, "In": 0.01, "Na": 0.02}, "lowest_empty_state_shares": {"O": 0.56, "Si": 0.01, "Hf": 0.17, "In": 0.25, "Na": 0.01}, "threshold_shift_V": -0.138, "largest_force_left_eV_per_angstrom": 0.635, "dopants": {"In": {"effective_coordination_number": 4.98, "oxygen_bond_angstrom": 2.132, "share_of_its_oxygens_on_Si": 0.37, "share_of_its_oxygens_on_Hf": 0.68}, "Na": {"effective_coordination_number": 3.67, "oxygen_bond_angstrom": 2.341, "share_of_its_oxygens_on_Si": 0.87, "share_of_its_oxygens_on_Hf": 0.33}}, "Si_O_Si_bridges": 41, "oxygens_on_one_Si": 14, "O_O_bonds": 0}, "structure_from_the_learned_potentials": {"cell_angstrom": [10.5, 10.5, 29.0], "elements": "O Si O Si O O Si Si O Si O Si O O O O Si O O O O Si Si O O O Si O O O O O Si O O O O Si O O O O Si O O Si Si Si O O O Si O O Si O O O O O O Si Si O O O O O Si Si Si Si O Hf O O Hf O O O Hf Hf O O O Hf O Hf O Hf O O Hf O O O O Hf O O O O O Hf Hf O O Hf Hf O O Hf Hf O Hf O O Hf O O O O O O O O Hf O Hf O Hf O O O O O O Hf O O O Hf Hf Hf O O In In O Na O In O Na Na O Na O O In", "tags": "0011100001111100010101111001100101010111011010111111001101100000000000111122222221121211112122221211111121212222222221211112222111221212111121111111111111111111", "positions_angstrom": [[10.264, 2.8, 5.675], [2.263, 7.018, 7.219], [4.818, 9.116, 13.184], [7.638, 7.768, 11.958], [3.774, 8.241, 10.826], [3.798, 2.827, 8.464], [10.419, 5.594, 7.715], [8.931, 3.667, 6.184], [3.517, 6.931, 6.216], [3.092, 6.107, 12.9], [6.201, 2.059, 9.697], [6.14, 0.507, 9.894], [7.444, 2.764, 14.419], [7.551, 0.056, 10.625], [2.628, 7.058, 8.8], [5.298, 7.05, 8.04], [6.586, 6.3, 8.632], [10.186, 10.39, 11.009], [7.691, 7.498, 8.697], [7.314, 6.205, 12.349], [1.378, 5.684, 7.036], [0.97, 1.571, 14.703], [4.956, 9.012, 11.57], [9.082, 1.921, 9.804], [2.198, 0.371, 10.929], [4.754, 1.205, 6.523], [3.985, 2.627, 6.86], [9.113, 9.559, 8.894], [1.435, 0.979, 13.258], [5.816, 10.239, 8.494], [1.142, 0.468, 6.305], [2.42, 7.305, 13.619], [9.658, 3.0, 8.745], [3.384, 2.411, 11.923], [2.437, 2.69, 6.312], [2.15, 2.56, 15.157], [10.167, 6.987, 8.491], [5.964, 5.498, 11.711], [0.777, 2.741, 11.347], [6.315, 8.243, 11.152], [7.506, 3.908, 5.398], [1.242, 8.318, 10.695], [8.994, 0.305, 9.977], [3.308, 9.922, 7.615], [9.21, 4.937, 14.719], [5.055, 7.336, 6.453], [1.102, 9.894, 10.319], [9.08, 7.969, 9.28], [6.126, 5.729, 10.079], [5.736, 3.931, 11.83], [8.938, 7.764, 10.924], [2.532, 4.139, 15.295], [1.452, 8.335, 6.711], [1.031, 9.946, 8.712], [2.526, 7.353, 10.385], [5.039, 0.021, 10.993], [5.306, 8.948, 6.229], [2.415, 5.995, 11.309], [4.695, 6.182, 12.513], [5.923, 6.235, 5.587], [10.247, 4.506, 8.897], [1.723, 9.815, 7.29], [6.281, 4.722, 6.159], [6.855, 5.044, 7.648], [4.933, 3.802, 6.231], [8.547, 2.899, 7.567], [9.44, 5.187, 6.494], [0.447, 2.175, 8.16], [0.943, 2.064, 6.59], [4.836, 10.209, 7.188], [1.907, 1.765, 11.806], [8.853, 3.399, 14.972], [2.658, 5.534, 18.112], [0.832, 9.488, 17.213], [0.818, 6.482, 23.539], [0.813, 8.923, 23.601], [9.567, 2.535, 23.178], [2.564, 6.531, 21.58], [4.313, 6.48, 23.537], [2.565, 1.283, 21.596], [2.564, 7.777, 23.169], [7.863, 4.036, 18.253], [9.507, 10.259, 17.935], [9.564, 9.256, 21.787], [2.653, 10.142, 17.795], [6.067, 2.535, 23.178], [0.764, 7.88, 19.043], [6.095, 1.425, 19.472], [7.729, 7.83, 18.999], [2.532, 6.847, 19.5], [6.061, 6.535, 21.58], [4.356, 5.389, 19.962], [0.817, 5.118, 22.062], [2.565, 4.001, 21.781], [7.816, 8.923, 23.602], [0.815, 3.68, 23.597], [8.524, 3.077, 16.576], [9.564, 7.779, 23.171], [10.103, 2.905, 18.719], [10.035, 2.342, 14.511], [4.37, 7.754, 19.02], [7.813, 10.449, 15.611], [4.46, 0.015, 19.876], [9.545, 6.778, 19.444], [4.315, 10.37, 22.078], [0.801, 0.35, 19.913], [9.568, 6.531, 21.584], [0.925, 4.273, 18.142], [7.816, 10.371, 22.081], [6.066, 4.006, 21.783], [7.816, 1.238, 23.555], [2.565, 2.533, 23.179], [0.815, 10.37, 22.079], [9.569, 4.001, 21.779], [7.818, 5.117, 22.06], [0.818, 1.236, 23.555], [4.313, 8.922, 23.599], [9.484, 1.163, 19.504], [4.316, 1.236, 23.554], [7.764, 2.611, 19.604], [6.148, 5.272, 18.042], [9.558, 5.486, 17.864], [2.377, 2.939, 18.258], [6.066, 9.26, 21.791], [7.818, 3.68, 23.593], [6.066, 1.287, 21.596], [6.064, 7.778, 23.169], [5.896, 8.608, 16.369], [6.233, 9.431, 14.562], [6.288, 0.255, 17.775], [4.315, 5.117, 22.062], [2.564, 9.256, 21.788], [7.899, 5.409, 19.939], [9.566, 1.282, 21.598], [1.072, 7.879, 16.232], [7.813, 6.483, 23.533], [4.478, 2.622, 19.569], [4.284, 4.079, 18.17], [0.778, 5.416, 19.915], [7.78, 0.105, 20.009], [4.314, 3.678, 23.595], [6.786, 1.656, 16.016], [6.058, 6.615, 19.489], [7.868, 9.178, 17.325], [2.782, 4.726, 13.79], [0.798, 0.291, 15.674], [4.583, 9.474, 17.874], [10.224, 6.383, 15.79], [7.742, 8.737, 13.275], [4.901, 2.753, 13.525], [5.439, 0.763, 14.902], [4.549, 3.019, 10.333], [1.193, 4.737, 16.097], [0.379, 4.828, 11.407], [2.462, 9.409, 13.762], [8.87, 7.865, 16.409], [9.198, 0.249, 13.158], [3.895, 4.15, 16.164], [6.104, 2.818, 17.602], [2.703, 1.23, 19.42]]}, "structure_after_r2SCAN": {"cell_angstrom": [10.5, 10.5, 29.0], "elements": "O Si O Si O O Si Si O Si O Si O O O O Si O O O O Si Si O O O Si O O O O O Si O O O O Si O O O O Si O O Si Si Si O O O Si O O Si O O O O O O Si Si O O O O O Si Si Si Si O Hf O O Hf O O O Hf Hf O O O Hf O Hf O Hf O O Hf O O O O Hf O O O O O Hf Hf O O Hf Hf O O Hf Hf O Hf O O Hf O O O O O O O O Hf O Hf O Hf O O O O O O Hf O O O Hf Hf Hf O O In In O Na O In O Na Na O Na O O In", "tags": "0011100001111100010101111001100101010111011010111111001101100000000000111122222221121211112122221211111121212222222221211112222111221212111121111111111111111111", "positions_angstrom": [[10.264, 2.8, 5.675], [2.263, 7.018, 7.219], [5.315, 9.233, 13.245], [7.934, 7.754, 11.854], [4.021, 8.3, 10.881], [3.798, 2.827, 8.464], [10.419, 5.594, 7.715], [8.931, 3.667, 6.184], [3.517, 6.931, 6.216], [3.445, 6.118, 12.773], [6.365, 2.093, 9.593], [6.227, 0.55, 9.846], [8.802, 3.03, 14.01], [7.636, 0.09, 10.584], [2.628, 7.058, 8.8], [5.298, 7.05, 8.04], [6.586, 6.3, 8.632], [10.298, 10.408, 10.963], [7.691, 7.498, 8.697], [7.638, 6.179, 12.195], [1.378, 5.684, 7.036], [2.097, 1.687, 14.583], [5.244, 9.066, 11.61], [9.165, 1.95, 9.865], [2.348, 0.522, 10.673], [4.754, 1.205, 6.523], [3.985, 2.627, 6.86], [9.116, 9.612, 8.806], [2.33, 1.035, 13.126], [5.816, 10.239, 8.494], [1.142, 0.468, 6.305], [2.512, 7.163, 13.567], [9.658, 3.0, 8.745], [3.58, 2.689, 11.518], [2.437, 2.69, 6.312], [3.393, 2.567, 14.992], [10.167, 6.987, 8.491], [6.218, 5.52, 11.717], [0.872, 2.667, 11.604], [6.572, 8.275, 11.137], [7.506, 3.908, 5.398], [1.507, 8.42, 10.771], [9.084, 0.309, 9.948], [3.308, 9.922, 7.615], [10.529, 5.262, 14.273], [5.055, 7.336, 6.453], [1.229, 9.953, 10.301], [9.106, 8.019, 9.175], [6.13, 5.678, 10.056], [6.002, 3.962, 11.87], [9.167, 7.794, 10.793], [3.63, 4.179, 15.082], [1.452, 8.335, 6.711], [1.031, 9.946, 8.712], [2.752, 7.449, 10.369], [5.21, 0.091, 11.045], [5.306, 8.948, 6.229], [2.751, 6.039, 11.232], [5.04, 6.381, 12.48], [5.923, 6.235, 5.587], [10.247, 4.506, 8.897], [1.723, 9.815, 7.29], [6.281, 4.722, 6.159], [6.855, 5.044, 7.648], [4.933, 3.802, 6.231], [8.547, 2.899, 7.567], [9.44, 5.187, 6.494], [0.447, 2.175, 8.16], [0.943, 2.064, 6.59], [4.836, 10.209, 7.188], [2.228, 1.855, 11.635], [10.123, 3.763, 14.664], [3.922, 5.892, 17.748], [2.099, 9.734, 17.14], [2.107, 6.904, 23.189], [2.102, 9.345, 23.251], [10.856, 2.957, 22.828], [3.852, 6.953, 21.231], [5.602, 6.902, 23.188], [3.853, 1.705, 21.247], [3.852, 8.199, 22.82], [9.101, 4.453, 17.91], [10.685, 10.595, 17.613], [10.853, 9.678, 21.438], [3.912, 10.511, 17.561], [7.355, 2.957, 22.828], [2.008, 8.277, 18.842], [7.382, 1.835, 19.099], [8.98, 8.196, 18.531], [3.829, 7.19, 19.138], [7.35, 6.957, 21.23], [5.618, 5.79, 19.614], [2.106, 5.54, 21.713], [3.853, 4.423, 21.431], [9.104, 9.346, 23.253], [2.104, 4.102, 23.247], [9.611, 3.559, 16.214], [10.853, 8.201, 22.821], [11.323, 3.228, 18.302], [11.304, 2.648, 14.533], [5.637, 8.148, 18.721], [8.828, 10.742, 15.109], [5.768, 0.424, 19.548], [10.78, 7.163, 19.075], [5.604, 10.792, 21.729], [2.054, 0.707, 19.55], [10.856, 6.953, 21.234], [2.151, 4.62, 17.879], [9.105, 10.793, 21.731], [7.355, 4.428, 21.434], [9.105, 1.66, 23.206], [3.854, 2.955, 22.829], [2.104, 10.792, 21.73], [10.857, 4.423, 21.429], [9.107, 5.54, 21.71], [2.107, 1.658, 23.205], [5.602, 9.344, 23.249], [10.722, 1.517, 19.14], [5.605, 1.658, 23.204], [9.027, 3.018, 19.248], [7.39, 5.658, 17.694], [10.811, 5.876, 17.538], [3.628, 3.316, 17.99], [7.355, 9.682, 21.441], [9.107, 4.102, 23.244], [7.354, 1.709, 21.247], [7.353, 8.2, 22.82], [7.041, 8.915, 16.121], [7.014, 9.733, 14.323], [7.609, 0.645, 17.402], [5.603, 5.539, 21.712], [3.853, 9.678, 21.438], [9.152, 5.828, 19.605], [10.854, 1.704, 21.248], [2.562, 8.152, 16.195], [9.102, 6.905, 23.184], [5.749, 3.025, 19.252], [5.54, 4.425, 17.822], [2.06, 5.807, 19.594], [9.03, 0.511, 19.686], [5.603, 4.1, 23.245], [7.922, 2.023, 15.588], [7.324, 7.018, 19.125], [9.164, 9.514, 16.796], [3.476, 4.685, 13.557], [1.968, 0.426, 15.548], [5.857, 9.884, 17.615], [11.707, 6.747, 15.282], [8.206, 8.666, 13.155], [5.127, 2.276, 13.11], [6.456, 1.186, 14.592], [4.882, 3.341, 10.103], [2.357, 4.871, 15.879], [0.649, 4.822, 11.471], [3.016, 9.298, 13.975], [10.384, 8.268, 16.028], [9.93, 1.43, 12.697], [5.052, 4.372, 15.813], [7.294, 3.173, 17.258], [3.973, 1.607, 19.091]]}, "run_times": ["melt and quench of 2 cells with the learned potential PET-MAD, 64 runs (160 atoms): 1,886 to 6,805 s each on 4 vCPUs (AMD EPYC, Intel Xeon).", "r²SCAN relaxation, 128 runs (160 atoms): 115 to 591 s each on 16 vCPUs (AMD EPYC, Intel Xeon).", "HSE06 single point, 4 runs (160 atoms): 429 to 851 s each on 16 vCPUs (AMD EPYC, Intel Xeon)."]}